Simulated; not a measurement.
{"formula": "Sc2Cu2Sn", "space_group": "Cmmm", "property": "optical response and colour of a metal", "method": {"name": "r²SCAN", "program": "dft", "known_error": "In our tests on 21 metals, its reflectance near 633 nm missed the measured one by 4 percentage points in the median, but by 19 to 28 in copper, TiN and AuAl₂, and in an earlier test by 38 in VN."}, "notes": ["The spectrum is that of independent particles, without local fields or spin–orbit coupling. The free electrons' damping isn't calculated, but taken as 0.1 eV. The transitions between bands are smeared by 0.1 eV, and their lifetimes, which would smooth peaks and dips, are left out.", "A reflectance is a flat surface's at normal incidence, and the colour is that of its mirror reflection in daylight. They and ε are means over polarisations. The film is free-standing and has that mean ε, and the sunlight is AM1.5G. The sphere is far smaller than the wavelength, and a value for a range is a mean over photon energy.", "r²SCAN puts the filled d bands of Cu too high, so any transitions from them begin too low, in a true metal by some tenths of an eV.", "The lowest plasmon is taken as the first energy at which ε₁ rises through zero with an ε₂ under 2, or under 5 if that zero is sharp. The strongest peak of energy loss can lie far higher. Over 8 eV ε₁ often grazes zero, so the plasmon can be many eV wide, and another zero could have counted. Its energy hasn't been tested against measurement."], "caution": "The crystal's structure or ground state is in some doubt; see the notes after the results.", "structure": {"cell": {"a": 4.189, "b": 13.145, "c": 3.3}, "sites": [["Sc", "4i", 0, 0.1324, 0], ["Cu", "4j", 0, 0.2978, 0.5], ["Sn", "2c", 0.5, 0, 0.5]], "relaxed_in": "r²SCAN", "starting_structure": "a calculated one from the Alexandria database"}, "values": {"unscreened_plasma_energy_of_free_electrons_eV": 4.3, "least_unscreened_plasma_energy_over_polarisations_eV": 3.19, "polarisation_of_plasmon_and_onset": "along c", "lowest_plasmon_eV": 13.67, "interband_onset_eV": null, "reflectance_percent": {"450 nm": 44, "550 nm": 50, "633 nm": 52, "650 nm": 52}, "permittivity_at_633_nm": {"ε1": -0.61, "ε2": 17}, "interband_ε2": {"0.5 eV": 50, "0.75 eV": 36, "1 eV": 25, "1.25 eV": 20, "1.5 eV": 16, "2 eV": 17, "3 eV": 13, "5 eV": 9.1}, "plasmonic_quality_−ε1/ε2_at_633_nm": 0.04, "colour_CIELAB": {"L*": 76, "a*": 0, "b*": 5, "C*": 5}, "sunlight_absorbed_by_an_opaque_piece_percent": 43, "daylight_through_a_10_nm_film_percent": 29, "width_of_hyperbolic_range_eV": 0.0, "absorption_of_a_small_sphere_in_water_um2_per_um3": {"400 to 700 nm": 18, "700 to 1350 nm": 6.5}, "mean_interband_ε2_from_800_to_2500_nm": 28}, "ground_state": {"method": "r²SCAN", "program": "dft", "energy_above_hull_meV_per_atom": 43, "magnetic_order": "none"}, "notes_on_the_results": {"notes": ["The free electrons' plasma energy is 4.30 eV (3.2 along a, 3.4 along b and 5.8 along c). The plasmon is given for light polarised along c, where the crystal conducts best. That polarisation's ε₁ first rises through zero at 2.58 eV, but with an ε₂ of 11 that is too damped to count as a plasmon. The lowest zero that is sharp, or has little loss, is the plasmon at 13.67 eV.", "For light polarised along c, the ε₂ of the transitions between bands is already over 1 at 0.3 eV, the lowest energy that is looked at, so no onset is given. A clear window, in which it stays under 1 just above the plasmon, is looked for only where the plasmon lies under 5 eV.", "At 633 nm, depending on the polarisation, it reflects 52% along a, 55% along b and 48% along c, a contrast of 7 points.", "The absorption of a small sphere of it in water has no strong, clear peak between 0.5 and 5 eV, but rises to 57 μm² per μm³ by 5 eV. The sphere's plasmon needs ε₁ near −3.5 and a small ε₂.", "From 3.92 eV to 4.91 eV, ε₁ is negative for one polarisation and positive for another, and that is the widest of several such stretches. But to count as hyperbolic it has to be larger in size than ε₂ in both, and no such range is 0.05 eV wide. Within that stretch it comes nearest at 4.52 eV, where ε is 3.6 + 8.2i along a, −1.5 + 9.9i along b and −3.7 + 7.8i along c.", "The remaining notes are on the crystal's structure and ground state.", "Another structure of this formula, one from OQMD in space group P4/mbm, lies 18 meV per atom below the crystal."]}, "run_times": {"this_property": ["r²SCAN single point with independent-particle optics (5 atoms, 640 k-points, 320-point k-mesh for the optics, 77 bands, k·p interpolation between the k-points): 65 s on 4 vCPUs (Intel Xeon)."]}}